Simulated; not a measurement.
{"material": "amorphous SiO₂/largely crystalline HfO₂ with an oxide layer of 75% Ga and 25% Al", "family": "dipole layers between amorphous silica and largely crystalline hafnia", "design": {"dopant": "Al", "codopant": "Ga", "share": 75}, "added_cations_1e14_per_cm2": {"Al": 1.81, "Ga": 5.44}, "method": "Learned potentials made this structure. NEP89 quenched the two films, and PET-MAD relaxed them, and then, with every mass set to 25 u, melted the middle of the stack at 5000 K, held it at 3200 K for 4.5 ps, cooled it to 1400 K in 9 ps and then to 100 K, and relaxed it. r²SCAN at 500 eV (PAW, Γ point, dipole correction) then relaxed it for up to 12 steps, towards 0.12 eV/Å. Atoms tagged 0 stayed where the potentials put them, and those tagged 2 moved as one body. The undoped stacks' and crystalline oxides' values were calculated beforehand in the DFT code, with the same PAW files. A threshold shift is the vacuum step of a blank, which is the same stack with a layer of HfO₂, less this stack's.", "check_against_measurements": "This method missed its check: for six elements, differences between mean shifts were 0.32 V off, where 0.25 was allowed and predicting no change gives 0.44. That supports a large change's direction, and not its size. The other quantities are unchecked. Measured with Al alone, in other stacks: +40 mV for each 10¹⁴/cm² (Suarez-Segovia et al., IEEE Electron Device Letters), and +0.12 V for 0.56 nm of its oxide (Zheng et al., IEEE Transactions on Electron Devices, 2022). No measured shift was compared for Ga.", "limits": "There is no silicon channel, gate metal or fixed charge, and the layer was put at the interface by hand. The potentials have no explicit long-range electrostatics. PET-MAD's energies favour large dipoles more than r²SCAN's do, so it probably exaggerates differences between layers. The slab's free faces can set its gap. The melt's height is fixed by an assumed volume for each oxide, which the added thickness mostly repeats.", "note": "This is one small glass. Its step scatters from glass to glass by 0.6 to 1.2 V, depending on the layer, so only the mean of many is a prediction. A state's shares are as the DFT code divides it among the atoms, and another division would give other shares.", "zero_of_the_shifts": "The blank only adds HfO₂ to HfO₂, which should shift nothing, yet its vacuum step lies 0.26 ± 0.05 V from that of the stack with no layer, for an unknown cause. So the zero of these shifts is unsure by about that much, and those from the blank were mostly more negative than the measured ones.", "threshold_shift_of_all_cells_V": {"mean": 0.098, "standard_error": 0.073, "cells": 128, "mean_from_the_stack_with_no_layer": 0.363}, "r2SCAN": {"vacuum_step_hafnia_less_silica_eV": -2.104, "slab_gap_eV": 3.714, "highest_filled_state_shares": {"O": 0.96, "Si": 0.03, "Hf": 0.01, "Ga": 0.01, "Al": 0.0}, "lowest_empty_state_shares": {"O": 0.43, "Si": 0.0, "Hf": 0.57, "Ga": 0.0, "Al": 0.0}, "threshold_shift_V": 0.429, "largest_force_left_eV_per_angstrom": 0.084, "dopants": {"Al": {"effective_coordination_number": 4.92, "oxygen_bond_angstrom": 1.832, "share_of_its_oxygens_on_Si": 0.2, "share_of_its_oxygens_on_Hf": 0.9}, "Ga": {"effective_coordination_number": 4.28, "oxygen_bond_angstrom": 1.883, "share_of_its_oxygens_on_Si": 0.42, "share_of_its_oxygens_on_Hf": 0.62}}, "Si_O_Si_bridges": 41, "oxygens_on_one_Si": 14, "O_O_bonds": 0}, "structure_from_the_learned_potentials": {"cell_angstrom": [10.5, 10.5, 29.0], "elements": "O O O Si O O O Si Si Si O O O O Si O O O O O O O O O O Si Si O O O Si Si O Si O O Si O O O Si Si Si O Si O O Si O O O O O O O O Si O Si O O Si Si O Si O Si Si O Si O O O Hf O O Hf O O Hf O O O Hf O O Hf Hf Hf O O Hf Hf O O O Hf Hf O O O O O O O Hf O Hf Hf Hf O O O O O O O Hf O O Hf O O Hf O Hf O O O Hf Hf O Hf O O O O O O O O Hf Hf O Ga Ga O Ga O O O O Ga O O O Al Al O O Ga O Ga O", "tags": "10011101101011011000001010011010111000100000101001110010001011000011011122122111111212222111221121222212211112121222111122112111111121211222212111111111111111111111", "positions_angstrom": [[8.415, 9.89, 12.187], [8.244, 7.063, 5.373], [1.873, 1.411, 7.192], [4.522, 4.949, 12.001], [5.541, 3.958, 12.751], [2.257, 6.13, 10.354], [1.326, 9.439, 7.461], [6.987, 6.205, 10.984], [10.301, 2.932, 9.762], [7.905, 9.722, 8.668], [0.324, 2.517, 15.055], [9.821, 8.393, 6.651], [7.867, 5.304, 11.99], [2.026, 4.555, 15.26], [4.308, 3.884, 6.582], [1.457, 10.238, 15.663], [5.932, 3.054, 10.294], [9.495, 9.501, 8.998], [7.973, 9.884, 5.458], [5.726, 4.216, 5.858], [7.394, 2.097, 5.725], [3.8, 10.243, 7.686], [0.576, 10.21, 11.691], [7.485, 3.846, 7.775], [7.324, 5.9, 9.448], [7.238, 3.66, 6.162], [0.405, 1.994, 6.942], [1.266, 3.479, 10.048], [7.665, 2.454, 12.477], [1.698, 5.361, 7.928], [4.698, 0.062, 12.761], [2.68, 9.256, 8.309], [3.719, 4.023, 10.849], [2.064, 9.614, 11.419], [9.845, 2.102, 11.077], [7.784, 0.582, 7.788], [1.443, 4.853, 6.398], [3.001, 4.612, 5.887], [6.046, 2.228, 15.792], [8.394, 4.509, 5.383], [8.338, 4.94, 8.633], [3.43, 1.327, 7.582], [1.965, 6.646, 8.867], [0.536, 7.417, 8.924], [7.124, 9.241, 11.475], [4.382, 4.26, 8.185], [9.29, 4.216, 9.688], [0.031, 8.687, 8.054], [7.431, 8.528, 7.63], [2.396, 9.649, 9.856], [3.193, 10.45, 12.195], [5.728, 9.407, 12.254], [0.649, 3.451, 6.305], [0.347, 5.81, 5.594], [6.998, 9.846, 9.981], [4.195, 2.248, 6.494], [9.213, 5.822, 5.91], [9.158, 5.789, 7.536], [6.191, 2.713, 11.921], [9.852, 1.128, 6.061], [3.315, 5.428, 12.937], [1.688, 3.246, 14.406], [8.248, 0.815, 6.234], [3.086, 7.684, 8.249], [8.273, 8.459, 6.215], [10.147, 2.132, 8.337], [1.145, 7.479, 13.22], [4.475, 3.3, 9.535], [3.798, 1.894, 9.054], [9.913, 9.861, 12.76], [2.055, 8.146, 12.075], [5.395, 6.092, 11.256], [9.178, 1.022, 21.351], [5.255, 9.858, 22.052], [8.755, 1.694, 16.346], [3.981, 2.716, 23.249], [5.454, 6.179, 21.739], [6.394, 0.681, 17.905], [9.437, 7.919, 20.874], [3.947, 4.112, 19.117], [9.893, 7.433, 17.566], [4.545, 6.385, 15.854], [2.832, 2.135, 14.465], [2.874, 7.741, 22.996], [9.858, 5.765, 19.545], [1.086, 4.392, 21.556], [5.348, 2.646, 21.709], [7.808, 0.979, 22.887], [0.417, 6.388, 21.539], [9.596, 9.792, 16.489], [8.117, 2.151, 18.991], [0.984, 9.475, 17.584], [2.634, 4.395, 22.859], [3.435, 9.696, 23.444], [8.953, 3.852, 21.112], [7.135, 6.868, 20.65], [0.016, 2.59, 21.816], [4.401, 0.643, 18.84], [6.053, 8.127, 22.541], [6.903, 5.966, 23.236], [3.84, 4.299, 21.214], [6.368, 4.364, 21.332], [2.252, 4.636, 18.309], [8.768, 9.5, 22.85], [1.18, 8.336, 22.086], [0.938, 6.128, 18.165], [10.251, 9.954, 19.261], [8.663, 0.432, 18.114], [9.228, 3.792, 19.118], [8.029, 7.6, 22.411], [9.869, 0.603, 13.838], [9.177, 2.649, 23.369], [4.107, 0.345, 16.838], [1.503, 2.725, 23.421], [1.604, 6.15, 23.3], [1.158, 0.733, 21.881], [4.912, 9.436, 19.8], [8.362, 7.285, 19.096], [2.093, 7.711, 17.609], [4.513, 6.41, 18.918], [10.265, 9.829, 21.288], [3.908, 7.769, 21.338], [0.482, 1.147, 17.458], [6.584, 2.774, 17.562], [6.192, 0.036, 23.627], [9.566, 2.473, 12.958], [7.034, 6.86, 17.524], [1.713, 6.847, 19.941], [7.927, 9.079, 18.447], [3.373, 8.056, 19.346], [9.023, 5.876, 13.437], [8.062, 4.186, 17.374], [7.94, 4.292, 22.734], [8.296, 7.0, 14.799], [6.471, 0.918, 21.322], [3.03, 2.28, 18.637], [0.066, 4.054, 17.438], [6.702, 2.731, 23.217], [9.333, 6.025, 22.747], [3.858, 0.92, 21.373], [4.059, 6.007, 23.258], [8.13, 8.252, 16.294], [2.733, 1.115, 23.02], [5.291, 2.518, 19.487], [3.16, 5.946, 14.823], [1.781, 4.654, 11.352], [10.302, 8.451, 13.459], [5.807, 0.424, 15.926], [7.494, 7.684, 11.383], [0.387, 6.121, 12.676], [9.055, 4.123, 14.33], [2.563, 9.901, 18.836], [1.311, 2.666, 18.166], [1.922, 7.284, 14.59], [1.076, 3.512, 12.863], [0.29, 2.69, 19.72], [5.409, 6.125, 17.309], [10.355, 0.819, 15.687], [4.566, 10.468, 14.375], [5.279, 1.432, 12.206], [3.052, 0.558, 15.317], [5.324, 4.377, 17.671], [9.32, 3.49, 16.096], [6.906, 9.535, 15.635]]}, "structure_after_r2SCAN": {"cell_angstrom": [10.5, 10.5, 29.0], "elements": "O O O Si O O O Si Si Si O O O O Si O O O O O O O O O O Si Si O O O Si Si O Si O O Si O O O Si Si Si O Si O O Si O O O O O O O O Si O Si O O Si Si O Si O Si Si O Si O O O Hf O O Hf O O Hf O O O Hf O O Hf Hf Hf O O Hf Hf O O O Hf Hf O O O O O O O Hf O Hf Hf Hf O O O O O O O Hf O O Hf O O Hf O Hf O O O Hf Hf O Hf O O O O O O O O Hf Hf O Ga Ga O Ga O O O O Ga O O O Al Al O O Ga O Ga O", "tags": "10011101101011011000001010011010111000100000101001110010001011000011011122122111111212222111221121222212211112121222111122112111111121211222212111111111111111111111", "positions_angstrom": [[8.335, 9.906, 12.136], [8.244, 7.063, 5.373], [1.873, 1.411, 7.192], [4.494, 4.954, 11.964], [5.497, 3.958, 12.73], [2.286, 6.16, 10.348], [1.326, 9.439, 7.461], [6.95, 6.182, 10.936], [10.311, 2.954, 9.733], [7.905, 9.722, 8.668], [0.26, 2.562, 14.906], [9.821, 8.393, 6.651], [7.823, 5.223, 11.889], [2.007, 4.562, 15.201], [4.308, 3.884, 6.582], [1.342, 10.243, 15.481], [5.934, 3.079, 10.275], [9.495, 9.501, 8.998], [7.973, 9.884, 5.458], [5.726, 4.216, 5.858], [7.394, 2.097, 5.725], [3.8, 10.243, 7.686], [0.525, 10.221, 11.617], [7.485, 3.846, 7.775], [7.312, 5.933, 9.401], [7.238, 3.66, 6.162], [0.405, 1.994, 6.942], [1.268, 3.523, 9.993], [7.661, 2.489, 12.453], [1.698, 5.361, 7.928], [4.659, 0.067, 12.657], [2.68, 9.256, 8.309], [3.704, 4.021, 10.823], [2.032, 9.674, 11.377], [9.863, 2.114, 11.04], [7.784, 0.582, 7.788], [1.443, 4.853, 6.398], [3.001, 4.612, 5.887], [5.912, 2.228, 15.586], [8.394, 4.509, 5.383], [8.338, 4.94, 8.633], [3.43, 1.327, 7.582], [1.965, 6.646, 8.867], [0.536, 7.417, 8.924], [7.066, 9.195, 11.452], [4.382, 4.26, 8.185], [9.289, 4.232, 9.691], [0.031, 8.687, 8.054], [7.431, 8.528, 7.63], [2.367, 9.67, 9.828], [3.152, 10.57, 12.088], [5.641, 9.361, 12.173], [0.649, 3.451, 6.305], [0.347, 5.81, 5.594], [6.954, 9.766, 9.95], [4.195, 2.248, 6.494], [9.213, 5.822, 5.91], [9.158, 5.789, 7.536], [6.188, 2.737, 11.898], [9.852, 1.128, 6.061], [3.29, 5.462, 12.885], [1.657, 3.282, 14.312], [8.248, 0.815, 6.234], [3.086, 7.684, 8.249], [8.273, 8.459, 6.215], [10.147, 2.132, 8.337], [1.096, 7.488, 13.097], [4.47, 3.301, 9.526], [3.798, 1.894, 9.054], [9.846, 9.88, 12.662], [2.082, 8.225, 12.071], [5.365, 6.096, 11.216], [9.028, 1.056, 21.12], [5.104, 9.892, 21.821], [8.665, 1.772, 16.151], [3.83, 2.75, 23.019], [5.304, 6.213, 21.509], [6.285, 0.717, 17.708], [9.291, 7.962, 20.653], [3.834, 4.15, 18.895], [9.782, 7.489, 17.362], [4.458, 6.521, 15.712], [2.775, 2.149, 14.369], [2.724, 7.775, 22.765], [9.73, 5.797, 19.331], [0.936, 4.426, 21.326], [5.198, 2.68, 21.478], [7.658, 1.013, 22.657], [0.266, 6.422, 21.308], [9.468, 9.856, 16.314], [7.976, 2.203, 18.773], [0.871, 9.51, 17.394], [2.484, 4.429, 22.628], [3.285, 9.73, 23.214], [8.798, 3.885, 20.881], [6.997, 6.891, 20.428], [-0.135, 2.624, 21.586], [4.265, 0.677, 18.659], [5.903, 8.161, 22.31], [6.752, 6.0, 23.006], [3.69, 4.333, 20.983], [6.218, 4.398, 21.102], [2.099, 4.66, 18.182], [8.618, 9.534, 22.619], [1.029, 8.37, 21.856], [0.811, 6.173, 17.947], [10.112, 10.004, 19.05], [8.512, 0.469, 17.914], [9.099, 3.822, 18.896], [7.879, 7.634, 22.18], [9.816, 0.624, 13.728], [9.026, 2.683, 23.138], [3.99, 0.324, 16.689], [1.353, 2.759, 23.191], [1.454, 6.184, 23.07], [1.008, 0.767, 21.65], [4.79, 9.458, 19.588], [8.242, 7.322, 18.896], [1.991, 7.74, 17.403], [4.419, 6.424, 18.736], [10.115, 9.863, 21.057], [3.757, 7.803, 21.107], [0.409, 1.187, 17.267], [6.454, 2.815, 17.328], [6.041, 0.07, 23.396], [9.559, 2.531, 12.892], [6.941, 6.884, 17.331], [1.573, 6.901, 19.722], [7.798, 9.113, 18.256], [3.25, 8.078, 19.119], [8.978, 6.018, 13.229], [7.93, 4.24, 17.156], [7.79, 4.326, 22.504], [8.179, 7.036, 14.622], [6.321, 0.951, 21.092], [2.918, 2.319, 18.411], [-0.055, 4.113, 17.229], [6.551, 2.765, 22.987], [9.182, 6.059, 22.516], [3.707, 0.953, 21.143], [3.909, 6.041, 23.028], [8.029, 8.285, 16.106], [2.583, 1.149, 22.789], [5.164, 2.558, 19.273], [3.082, 5.987, 14.722], [1.748, 4.697, 11.308], [10.205, 8.418, 13.296], [5.692, 0.422, 15.766], [7.494, 7.633, 11.446], [0.379, 6.146, 12.467], [9.081, 4.276, 14.158], [2.428, 9.929, 18.666], [1.202, 2.73, 17.956], [1.756, 7.248, 14.516], [1.075, 3.565, 12.776], [0.15, 2.722, 19.495], [5.325, 6.16, 17.136], [10.264, 0.872, 15.539], [4.47, 10.44, 14.258], [5.34, 1.407, 12.161], [2.947, 0.55, 15.17], [5.196, 4.411, 17.432], [9.209, 3.575, 15.894], [6.811, 9.559, 15.448]]}, "run_times": ["melt and quench of 2 cells with the learned potential PET-MAD, 64 runs (164 atoms): 2,758 to 4,999 s each on 4 vCPUs (AMD EPYC, Intel Xeon).", "r²SCAN relaxation, 128 runs (164 atoms): 114 to 558 s each on 16 vCPUs (AMD EPYC, Intel Xeon).", "HSE06 single point, 4 runs (164 atoms): 427 to 525 s each on 16 vCPUs (AMD EPYC)."]}